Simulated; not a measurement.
{"formula": "SnF4", "space_group": "I4_1/a", "property": "band gap", "method": {"name": "HSE06, without phonons or spin–orbit coupling, but for the values that name the coupling", "program": "dft"}, "notes": ["The change that spin–orbit coupling makes to the gap is from HSE06 made self-consistent with it."], "structure": {"origin_choice": 2, "cell": {"a": 4.906, "c": 9.774}, "sites": [["Sn", "4a", 0, 0.25, 0.125], ["F", "16f", 0.1718, 0.0465, 0.3019]], "relaxed_in": "r²SCAN", "starting_structure": "a calculated one from the Alexandria database"}, "values": {"band_gap_eV": 5.74, "gap_type": "direct", "valence_top_at": "Γ", "conduction_bottom_at": "Γ", "least_direct_gap_eV": 5.74, "band_gap_with_spin_orbit_eV": 5.74, "least_direct_gap_with_spin_orbit_eV": 5.74}, "ground_state": {"method": "r²SCAN", "program": "dft", "energy_above_hull_meV_per_atom": 21, "band_gap_eV": 4.37, "band_gap_with_spin_orbit_eV": 4.38, "magnetic_order": "none"}, "notes_on_the_results": {"notes": ["The remaining notes are on the crystal's structure and ground state.", "The crystal's relaxation began in space group C2/c with 10 atoms in the primitive cell, and ended within 0.03 Å of the higher symmetry of space group I4_1/a.", "The crystal lies 21 meV per atom above another structure of this formula, a measured one (COD 1528582) in space group I4/mmm."], "on_the_method": {"known_error": "In our tests on ten ionic halides to which it gave 4 to 6 eV, HSE06 was 1.1 to 2.6 eV narrower than the measured band gap."}}, "run_times": {"this_property": ["HSE06 single point with band energies (10 atoms, 48 k-points, bands at 2 k-points): 11 s on 16 vCPUs (AMD EPYC).", "HSE06 single point (10 atoms, 32 k-points): 7 s on 16 vCPUs (AMD EPYC).", "HSE06+SOC single point (10 atoms, 32 k-points): 26 s on 16 vCPUs (AMD EPYC).", "Together these used 12 vCPU-minutes."]}}